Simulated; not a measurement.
{"material": "amorphous SiO₂/largely crystalline HfO₂ with an oxide layer of 75% Dy and 25% Tl", "family": "dipole layers between amorphous silica and largely crystalline hafnia", "design": {"dopant": "Tl", "codopant": "Dy", "share": 75}, "added_cations_1e14_per_cm2": {"Dy": 5.44, "Tl": 1.81}, "method": "Learned potentials made this structure. NEP89 quenched the two films, and PET-MAD relaxed them, and then, with every mass set to 25 u, melted the middle of the stack at 5000 K, held it at 3200 K for 4.5 ps, cooled it to 1400 K in 9 ps and then to 100 K, and relaxed it. r²SCAN in our DFT code at 500 eV (PAW, Γ point, dipole correction) then relaxed it for up to 12 steps, towards 0.12 eV/Å. Atoms tagged 0 stayed where the potentials put them, and those tagged 2 moved as one body. The undoped stacks' and crystalline oxides' values were calculated beforehand in our DFT code, with the same PAW files. A threshold shift is the vacuum step of a blank, which is the same stack with a layer of HfO₂, less this stack's. The learned potential is poor for open 4f shells, so it melted Y in place of Dy, and only the DFT relaxation tells the two apart. There Dy is trivalent, with its 4f electrons held in the core, so their levels are left out of the gap.", "check_against_measurements": "This method missed its check: for six elements, differences between mean shifts were 0.32 V off, where 0.25 was allowed and predicting no change gives 0.44. That supports a large change's direction, and not its size. The other quantities are unchecked. Measured with Dy alone, in other stacks: about −0.25 V from a 1 nm cap, of which an unknown share reached the interface (Van Elshocht et al., Journal of Vacuum Science and Technology B 27, 209, 2009). No measured shift was compared for Tl.", "limits": "There is no silicon channel, gate metal or fixed charge, and the layer was put at the interface by hand. The potentials have no explicit long-range electrostatics. PET-MAD's energies favour large dipoles more than r²SCAN's do, so it probably exaggerates differences between layers. The slab's free faces can set its gap. The melt's height is fixed by an assumed volume for each oxide, which the added thickness mostly repeats.", "note": "This is one small glass. Its step scatters from glass to glass by 0.6 to 1.2 V, depending on the layer, so only the mean of many is a prediction. A state's shares are as our DFT code divides it among the atoms, and another division would give other shares.", "caution": "Some of these results are doubtful; see the notes after them.", "zero_of_the_shifts": "The blank only adds HfO₂ to HfO₂, which should shift nothing, yet its vacuum step lies 0.26 ± 0.05 V from that of the stack with no layer, for an unknown cause. So the zero of these shifts is unsure by about that much, and those from the blank were mostly more negative than the measured ones.", "threshold_shift_of_all_cells_V": {"mean": -0.504, "standard_error": 0.078, "cells": 124, "mean_from_the_stack_with_no_layer": -0.222}, "r2SCAN": {"vacuum_step_hafnia_less_silica_eV": -1.129, "slab_gap_eV": 4.018, "highest_filled_state_shares": {"Si": 0.0, "O": 0.65, "Hf": 0.05, "Dy": 0.01, "Tl": 0.3}, "lowest_empty_state_shares": {"Si": 0.0, "O": 0.41, "Hf": 0.55, "Dy": 0.01, "Tl": 0.04}, "threshold_shift_V": -0.724, "largest_force_left_eV_per_angstrom": 0.087, "dopants": {"Dy": {"effective_coordination_number": 4.37, "oxygen_bond_angstrom": 2.211, "share_of_its_oxygens_on_Si": 0.52, "share_of_its_oxygens_on_Hf": 0.63}, "Tl": {"effective_coordination_number": 6.78, "oxygen_bond_angstrom": 2.808, "share_of_its_oxygens_on_Si": 0.24, "share_of_its_oxygens_on_Hf": 0.94}}, "Si_O_Si_bridges": 39, "oxygens_on_one_Si": 18, "O_O_bonds": 0}, "structure_from_the_learned_potentials": {"cell_angstrom": [10.5, 10.5, 29.0], "elements": "Si Si Si O O O O O Si O O O O O O O O O Si O Si O O O Si O O O O O Si O Si O O Si Si O Si Si Si O O O Si O O O Si O O Si O Si Si O O O O O O O O Si O O O Si Si O Si Si Hf O O Hf Hf O Hf O O O O O O Hf O Hf O Hf Hf O O Hf Hf O O O O Hf O O Hf O O O O Hf Hf Hf O Hf O O O O O Hf O O O O O Hf O Hf Hf O Hf O O O Hf O Hf O O O O O Hf O O O O O Dy Tl O O O Dy Tl O Dy Dy Dy O O O Dy O", "tags": "101000110010010110110100101010110101100011110110011011010001100101011000122122212221121222221212122211121121112211112121112121221111222221211121111111111111111111", "positions_angstrom": [[5.203, 9.445, 10.604], [5.356, 6.507, 5.773], [5.524, 1.617, 9.084], [4.18, 5.397, 5.612], [1.628, 4.806, 5.54], [1.114, 8.47, 7.707], [4.983, 2.58, 10.233], [3.024, 4.981, 15.445], [8.049, 5.33, 5.984], [6.78, 2.412, 8.437], [8.453, 2.764, 11.961], [6.089, 2.103, 5.921], [2.906, 4.525, 7.836], [3.521, 2.076, 12.224], [0.042, 10.028, 5.908], [5.63, 4.721, 15.64], [4.236, 5.841, 17.654], [6.75, 5.894, 5.179], [2.835, 5.592, 9.088], [6.005, 9.311, 11.965], [1.043, 8.726, 6.114], [5.454, 8.119, 9.682], [2.514, 9.02, 5.555], [9.442, 9.755, 8.241], [0.433, 1.562, 9.468], [4.476, 9.098, 7.459], [3.574, 9.625, 10.752], [7.927, 3.803, 6.493], [1.704, 0.184, 12.338], [8.487, 1.21, 6.69], [0.192, 4.56, 10.213], [9.691, 0.952, 10.271], [0.017, 8.71, 8.864], [1.861, 0.849, 9.814], [3.513, 2.834, 5.899], [2.776, 1.054, 13.21], [9.258, 3.873, 12.733], [0.571, 7.324, 5.454], [4.574, 1.642, 6.272], [4.758, 7.742, 8.293], [5.059, 2.466, 11.852], [10.323, 4.828, 11.775], [5.963, 0.205, 9.803], [6.151, 1.497, 12.43], [0.358, 5.767, 5.893], [0.704, 3.112, 9.854], [0.863, 9.032, 10.257], [5.62, 6.753, 7.355], [9.351, 6.058, 8.419], [1.356, 5.628, 9.798], [9.248, 4.876, 9.493], [4.083, 9.208, 5.878], [3.776, 5.237, 10.384], [3.892, 5.104, 12.002], [9.804, 0.37, 7.112], [9.62, 7.415, 9.264], [4.896, 7.964, 5.154], [0.142, 5.61, 7.514], [4.504, 1.344, 7.877], [7.991, 9.663, 15.59], [5.157, 4.06, 12.34], [0.369, 1.413, 7.817], [4.37, 0.25, 5.454], [4.263, 4.654, 16.476], [9.456, 5.36, 5.158], [4.441, 6.408, 12.817], [3.315, 7.041, 8.459], [2.007, 10.1, 10.812], [8.39, 8.545, 14.499], [8.207, 6.273, 7.305], [3.06, 4.377, 6.213], [7.349, 2.369, 6.901], [0.155, 6.234, 16.392], [9.941, 5.165, 23.79], [6.444, 7.972, 23.846], [8.175, 0.36, 19.722], [1.194, 9.123, 23.415], [9.943, 10.415, 23.791], [8.191, 3.872, 23.419], [10.283, 9.124, 19.49], [1.193, 7.653, 22.024], [1.191, 5.129, 21.832], [2.941, 5.165, 23.786], [10.101, 6.457, 20.258], [1.789, 7.513, 16.019], [2.943, 1.289, 22.316], [0.877, 1.106, 17.719], [8.194, 9.122, 23.419], [6.439, 2.722, 23.846], [6.442, 1.286, 22.321], [1.192, 3.873, 23.414], [8.19, 2.401, 22.033], [5.819, 0.674, 15.404], [2.943, 6.539, 22.316], [6.737, 10.308, 17.033], [4.701, 10.378, 21.833], [6.38, 1.207, 20.192], [2.943, 7.975, 23.841], [4.698, 5.129, 21.834], [4.693, 3.873, 23.416], [3.166, 3.836, 19.643], [2.855, 6.499, 20.241], [1.215, 0.25, 19.419], [8.193, 7.652, 22.03], [9.01, 6.45, 17.408], [7.047, 7.638, 14.246], [8.192, 5.126, 21.836], [1.145, 7.669, 19.65], [2.661, 6.732, 14.109], [1.415, 3.869, 14.557], [4.695, 7.653, 22.028], [9.94, 1.287, 22.319], [3.041, 10.149, 16.496], [6.31, 6.542, 20.117], [4.078, 7.866, 14.975], [5.757, 3.8, 19.215], [8.192, 10.377, 21.836], [3.528, 8.3, 16.897], [6.442, 5.163, 23.793], [9.977, 1.159, 20.17], [2.332, 1.981, 14.54], [8.111, 1.213, 17.889], [1.191, 10.378, 21.832], [4.025, 1.244, 15.982], [9.946, 7.974, 23.842], [4.633, 2.196, 19.302], [4.696, 9.123, 23.417], [1.19, 2.402, 22.025], [1.377, 4.713, 19.767], [8.416, 5.119, 13.356], [3.767, 0.1, 14.002], [0.72, 5.776, 14.351], [6.444, 6.536, 22.32], [4.693, 2.403, 22.027], [9.942, 6.538, 22.318], [6.443, 10.413, 23.795], [2.944, 10.415, 23.785], [7.499, 9.253, 18.792], [2.94, 2.725, 23.84], [5.484, 8.768, 16.936], [4.719, 5.378, 19.62], [2.955, 1.144, 20.106], [9.943, 2.724, 23.844], [3.952, 3.1, 16.99], [10.423, 3.648, 19.254], [8.856, 9.191, 13.056], [5.498, 9.313, 14.086], [0.672, 10.022, 15.456], [0.39, 4.14, 16.312], [5.057, 0.922, 17.826], [2.547, 4.764, 12.843], [8.262, 7.185, 19.223], [4.831, 9.069, 19.788], [9.632, 7.597, 14.94], [9.886, 2.587, 17.596], [10.2, 7.033, 12.815], [8.072, 0.668, 11.694], [1.637, 7.774, 12.852], [10.28, 3.127, 13.755], [2.324, 9.013, 18.742], [6.354, 5.598, 13.886], [1.201, 6.172, 18.266]]}, "structure_after_r2SCAN": {"cell_angstrom": [10.5, 10.5, 29.0], "elements": "Si Si Si O O O O O Si O O O O O O O O O Si O Si O O O Si O O O O O Si O Si O O Si Si O Si Si Si O O O Si O O O Si O O Si O Si Si O O O O O O O O Si O O O Si Si O Si Si Hf O O Hf Hf O Hf O O O O O O Hf O Hf O Hf Hf O O Hf Hf O O O O Hf O O Hf O O O O Hf Hf Hf O Hf O O O O O Hf O O O O O Hf O Hf Hf O Hf O O O Hf O Hf O O O O O Hf O O O O O Dy Tl O O O Dy Tl O Dy Dy Dy O O O Dy O", "tags": "101000110010010110110100101010110101100011110110011011010001100101011000122122212221121222221212122211121121112211112121112121221111222221211121111111111111111111", "positions_angstrom": [[5.197, 9.45, 10.605], [5.356, 6.507, 5.773], [5.523, 1.624, 9.079], [4.18, 5.397, 5.612], [1.628, 4.806, 5.54], [1.114, 8.47, 7.707], [5.015, 2.636, 10.196], [3.091, 5.242, 15.336], [8.049, 5.33, 5.984], [6.78, 2.412, 8.437], [8.54, 2.799, 11.998], [6.089, 2.103, 5.921], [2.906, 4.525, 7.836], [3.542, 2.153, 12.138], [0.042, 10.028, 5.908], [5.708, 4.935, 15.521], [4.347, 6.068, 17.528], [6.75, 5.894, 5.179], [2.843, 5.595, 9.074], [6.008, 9.347, 11.959], [1.043, 8.726, 6.114], [5.456, 8.121, 9.682], [2.514, 9.02, 5.555], [9.442, 9.755, 8.241], [0.466, 1.582, 9.456], [4.476, 9.098, 7.459], [3.567, 9.617, 10.751], [7.927, 3.803, 6.493], [1.733, 0.267, 12.336], [8.487, 1.21, 6.69], [0.22, 4.571, 10.204], [9.711, 0.99, 10.242], [0.017, 8.71, 8.864], [1.876, 0.841, 9.805], [3.513, 2.834, 5.899], [2.808, 1.175, 13.17], [9.287, 3.972, 12.738], [0.571, 7.324, 5.454], [4.574, 1.642, 6.272], [4.758, 7.742, 8.293], [5.093, 2.53, 11.811], [10.378, 4.869, 11.762], [5.933, 0.213, 9.793], [6.17, 1.546, 12.395], [0.358, 5.767, 5.893], [0.752, 3.13, 9.839], [0.846, 9.049, 10.262], [5.62, 6.753, 7.355], [9.351, 6.058, 8.419], [1.37, 5.652, 9.786], [9.267, 4.873, 9.491], [4.083, 9.208, 5.878], [3.816, 5.231, 10.331], [3.928, 5.147, 11.945], [9.804, 0.37, 7.112], [9.623, 7.414, 9.267], [4.896, 7.964, 5.154], [0.142, 5.61, 7.514], [4.504, 1.344, 7.877], [7.972, 9.906, 15.333], [5.189, 4.118, 12.311], [0.369, 1.413, 7.817], [4.37, 0.25, 5.454], [4.337, 4.884, 16.346], [9.456, 5.36, 5.158], [4.461, 6.491, 12.696], [3.315, 7.041, 8.459], [2.009, 10.106, 10.83], [8.455, 8.716, 14.344], [8.207, 6.273, 7.305], [3.06, 4.377, 6.213], [7.349, 2.369, 6.901], [0.285, 6.477, 16.286], [10.121, 5.367, 23.653], [6.624, 8.174, 23.708], [8.37, 0.536, 19.577], [1.375, 9.325, 23.278], [10.123, 10.617, 23.654], [8.372, 4.074, 23.282], [10.388, 9.345, 19.342], [1.373, 7.855, 21.887], [1.371, 5.331, 21.695], [3.122, 5.367, 23.649], [10.285, 6.662, 20.126], [1.874, 7.792, 15.857], [3.123, 1.491, 22.179], [1.051, 1.374, 17.614], [8.375, 9.324, 23.282], [6.62, 2.924, 23.709], [6.622, 1.488, 22.184], [1.372, 4.075, 23.277], [8.37, 2.604, 21.896], [5.893, 1.013, 15.327], [3.124, 6.741, 22.179], [6.848, 10.61, 16.893], [4.881, 10.58, 21.696], [6.579, 1.418, 20.066], [3.124, 8.177, 23.704], [4.878, 5.331, 21.697], [4.873, 4.075, 23.279], [3.347, 4.068, 19.561], [3.023, 6.735, 20.103], [1.387, 0.487, 19.292], [8.374, 7.854, 21.893], [9.16, 6.714, 17.314], [7.126, 7.798, 14.136], [8.372, 5.328, 21.699], [1.3, 7.909, 19.541], [2.741, 6.94, 13.971], [1.484, 4.064, 14.484], [4.876, 7.855, 21.891], [10.121, 1.489, 22.182], [3.114, 10.358, 16.426], [6.484, 6.764, 19.983], [4.176, 8.067, 14.827], [5.917, 4.026, 19.066], [8.372, 10.579, 21.699], [3.637, 8.508, 16.745], [6.622, 5.365, 23.656], [10.148, 1.376, 20.035], [2.361, 2.155, 14.456], [8.286, 1.41, 17.751], [1.371, 10.58, 21.695], [4.078, 1.476, 15.918], [10.126, 8.177, 23.705], [4.826, 2.408, 19.268], [4.877, 9.325, 23.28], [1.371, 2.604, 21.888], [1.56, 4.962, 19.625], [8.436, 5.256, 13.256], [3.835, 0.279, 13.979], [0.799, 5.982, 14.242], [6.624, 6.738, 22.183], [4.874, 2.606, 21.89], [10.122, 6.74, 22.181], [6.623, 10.615, 23.658], [3.124, 10.618, 23.648], [7.603, 9.474, 18.632], [3.121, 2.927, 23.703], [5.57, 9.079, 16.713], [4.889, 5.602, 19.478], [3.107, 1.375, 19.991], [10.123, 2.926, 23.706], [3.995, 3.346, 16.843], [10.616, 3.872, 19.165], [8.921, 9.308, 12.88], [5.631, 9.562, 14.093], [0.735, 10.232, 15.366], [0.53, 4.4, 16.268], [5.169, 1.168, 17.751], [2.571, 4.84, 12.767], [8.436, 7.446, 19.132], [5.006, 9.272, 19.627], [9.718, 7.818, 14.816], [10.029, 2.832, 17.505], [10.256, 7.175, 12.685], [8.114, 0.721, 11.662], [1.7, 7.922, 12.682], [10.278, 3.319, 13.847], [2.472, 9.264, 18.667], [6.402, 5.799, 13.757], [1.373, 6.452, 18.125]]}, "notes_on_the_results": {"known_limit": "Where our DFT code holds a lanthanide's 4f shell in the core, it uses pslibrary's PAW files with an added f projector. That projector was set by agreement with VASP, so a repeat in VASP isn't wholly independent. "}, "run_times": ["melt and quench of 2 cells with the learned potential PET-MAD, 64 runs (162 atoms): 2,609 to 7,715 s each on 4 vCPUs (AMD EPYC, Intel Xeon).", "r²SCAN relaxation in our DFT code, 124 runs (162 atoms): 99 to 851 s each on 16 vCPUs (AMD EPYC, Intel Xeon).", "HSE06 single point in our DFT code, 4 runs (162 atoms): 441 to 795 s each on 16 vCPUs (AMD EPYC, Intel Xeon)."]}